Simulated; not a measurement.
{"formula": "Ba3Bi2O8", "space_group": "R-3m", "property": "electric field gradients and quadrupole couplings", "method": {"name": "r²SCAN", "program": "dft", "known_error": "In our tests on 74 crystals, 83 quadrupole couplings of various elements lay typically 10% from the measured ones, and within 25% four times in five, though small ones can be far off."}, "notes": ["The gradients are for atoms at rest. Vzz is the tensor's principal value of largest size. A coupling is the size of eQVzz/h, for the isotope's tabulated quadrupole moment Q (Stone, IAEA, INDC(NDS)-0833, 2021, and for Bi arXiv:2503.19488). A site's number counts its element's sites in the structure's order. The gradients are calculated with harder PAW data than usual, which can change the gradients at elements other than Bi by about a tenth.", "Spin–orbit coupling is left out, which can move the gradients at and beside Bi. In our tests it moved some heavy elements' by next to nothing, and Bi's in Bi₂Se₃ by over half.", "The remaining notes are on the crystal's structure and ground state.", "The gap in r²SCAN is typically 20 to 30% too narrow, by our tests."], "values": {"sites": {"Ba1": {"Vzz_1e21_V_per_m2": -23.4, "asymmetry": 0.0, "isotope": "137Ba", "quadrupole_coupling_size_MHz": 134, "highest_NQR_line_MHz": 66.9}, "Ba2": {"Vzz_1e21_V_per_m2": -17.7, "asymmetry": 0.0, "isotope": "137Ba", "quadrupole_coupling_size_MHz": 101, "highest_NQR_line_MHz": 50.4}, "Bi": {"Vzz_1e21_V_per_m2": -1.85, "asymmetry": 0.0, "Vzz_axis": "along c (towards a neighbouring O)", "isotope": "209Bi", "quadrupole_coupling_size_MHz": 18.9, "highest_NQR_line_MHz": 3.15}, "O1": {"Vzz_1e21_V_per_m2": 13.8, "asymmetry": 0.0, "isotope": "17O", "quadrupole_coupling_size_MHz": 8.53, "highest_NQR_line_MHz": 2.56}, "O2": {"Vzz_1e21_V_per_m2": 14.2, "asymmetry": 0.1, "isotope": "17O", "quadrupole_coupling_size_MHz": 8.79, "highest_NQR_line_MHz": 2.63}}}, "structure": {"cell": {"a": 6.215, "c": 21.662}, "sites": [["Ba", "3a", 0, 0, 0], ["Ba", "6c", 0, 0, 0.199], ["Bi", "6c", 0, 0, 0.406], ["O", "6c", 0, 0, 0.3144], ["O", "18h", 0.1579, 0.8421, 0.1024]], "relaxed_in": "r²SCAN", "starting_structure": "a calculated one from the Open Quantum Materials Database"}, "ground_state": {"method": "r²SCAN", "program": "dft", "energy_above_hull_meV_per_atom": 99, "magnetic_order": "none"}, "notes_on_the_results": {"notes": ["By Löwdin's projections, Bi's p orbital along the axis of Vzz holds 0.59 electrons, and the two across it 0.60 each on average. These counts move charge from anions to cations, so they compare only between sites with like neighbours, and to about 0.03 electron. In our tests an imbalance of under 0.2 electron followed the gradient poorly."]}, "run_times": {"this_property": ["r²SCAN single point with electric field gradients (13 atoms, 196 k-points, 800 eV cutoff): 26 s on 4 vCPUs (AMD EPYC).", "r²SCAN single point (13 atoms, 196 k-points): 12 s on 4 vCPUs (AMD EPYC).", "Together these used 2.5 vCPU-minutes."]}}